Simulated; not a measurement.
{"formula": "NaGeAs3", "space_group": "P2_1/m", "property": "band gap", "method": {"name": "HSE06, without phonons or spin–orbit coupling, but for the values that name the coupling", "program": "dft", "known_error": "In our tests on 27 semiconductors to which it gave under 1 eV, HSE06 missed the measured gap by 0.2 eV on average."}, "notes": ["HSE06's band edges were sought on its k-mesh, at points where the ground state's bands lie at or near their edges, and where its own levels pointed to a narrower gap. So a place that symmetry doesn't fix is usually taken from those bands, and is only rough.", "Coordinates of k are in the reciprocal axes of the conventional cell."], "structure": {"cell": {"a": 5.061, "b": 7.374, "c": 6.669, "beta": 104.13}, "sites": [["Na", "2e", 0.0211, 0.25, 0.0154], ["Ge", "2e", 0.4945, 0.25, 0.6969], ["As", "2e", 0.5395, 0.25, 0.3323], ["As", "4f", 0.1507, 0.002, 0.6757]], "relaxed_in": "r²SCAN+rVV10", "starting_structure": "a calculated one from the Alexandria database"}, "values": {"band_gap_eV": 0.8, "gap_type": "indirect", "valence_top_at": "near k = (0.35, 0, 0.33)", "conduction_bottom_at": "zone-boundary point k = (0, 0, 0.5)", "least_direct_gap_eV": 0.93, "least_direct_gap_at": "zone-boundary point k = (0, 0, 0.5)", "band_gap_with_spin_orbit_eV": 0.78}, "ground_state": {"method": "r²SCAN+rVV10", "program": "dft", "energy_above_hull_meV_per_atom": 29, "band_gap_eV": 0.49, "magnetic_order": "none"}, "notes_on_the_results": {"notes": ["The gap with spin–orbit coupling is HSE06's, less the 0.02 eV that the coupling takes from the gap in r²SCAN on this structure."]}, "run_times": {"this_property": ["HSE06 single point with band energies (10 atoms, 72 k-points, bands at 7 k-points): 37 s on 16 vCPUs (Intel Xeon).", "r²SCAN single point, 2 runs (10 atoms): 10 s (40 k-points) and 15 s (168 k-points) on 4 vCPUs (Intel Xeon).", "r²SCAN single point with band energies, 2 runs (10 atoms, 108 k-points): 6 s (bands at 60 k-points) and 10 s (bands at 172 k-points) on 16 vCPUs (Intel Xeon).", "r²SCAN single point with band energies (10 atoms, 108 k-points, bands at 27 k-points): 25 s on 4 vCPUs (Intel Xeon).", "r²SCAN+SOC single point with band energies (10 atoms, 60 k-points, with a search for the band edges over many further k-points): 9 s on 16 vCPUs (AMD EPYC).", "Together these used 20 vCPU-minutes.", "Of these, the runs added for a study of the band edges with spin–orbit coupling (methods run: r²SCAN, r²SCAN+SOC) used 10 vCPU-minutes.", "A calculation may also rest on runs that weren't added for it."]}}